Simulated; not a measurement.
{"formula": "TiRuAs", "space_group": "Ima2", "property": "magnetic moments under pressure", "method": {"name": "r²SCAN, from cells of slightly less and more volume with the shape and atoms relaxed, at 0 K", "program": "dft", "known_error": "In our tests of r²SCAN on three strongly magnetic metals, the net moment's fall with pressure was within 12% of the measured one in two of them, but three times too small in YFe₂, and in 29 crystals whose d ln m/d ln V was 1 or more, another meta-GGA found no magnetic order in half, and typically differed by a factor of two in the rest."}, "notes": ["The remaining notes are on the crystal's structure and ground state.", "r²SCAN can give a metal moments that are too large, or that the real one lacks, and can choose the wrong order."], "caution": "The crystal's structure or ground state is in some doubt; see the notes after the results.", "structure": {"cell": {"a": 7.355, "b": 11.182, "c": 6.49}, "sites": [["Ti", "4b", 0.25, 0.0005, 0], ["Ti", "4b", 0.25, 0.1951, 0.3762], ["Ti", "4b", 0.25, 0.7185, 0.8573], ["Ru", "4a", 0, 0, 0.331], ["Ru", "8c", 0.0404, 0.1236, 0.7052], ["As", "4b", 0.25, 0.536, 0.0847], ["As", "8c", 0.0029, 0.1669, 0.0796]], "relaxed_in": "r²SCAN", "starting_structure": "a calculated one from the Materials Project"}, "values": {"log_moment_slope_with_log_volume": 2.42, "hydrostatic_bulk_modulus_GPa": 201}, "ground_state": {"method": "r²SCAN", "program": "dft", "energy_above_hull_meV_per_atom": 20, "magnetic_order": "ferromagnetic", "kind_of_order_is_decided_in_this_method": false}, "notes_on_the_results": {"notes": ["With 2% less and more volume (steps of 0.02 in ln V), and the shape and atoms relaxed, in the same magnetic order, the pressure changes by +4.20 and −3.83 GPa, which is a bulk modulus of 201 GPa. Each 1% of volume changes a by 0.37%, b by 0.35% and c by 0.28%.", "The integral of the spin density's size, which is 0.12 μB per atom, changes by −4.93% when squeezed and by +4.76% when stretched, so d ln m/d ln V is 2.42. The net moment changes by −0.013 and +0.012 μB per formula unit.", "The remaining notes are on the crystal's structure and ground state.", "The magnetic order is undecided, since the lowest states are too close to rank with confidence."]}, "run_times": {"this_property": ["r²SCAN relaxation in a fixed cell, 6 runs (18 atoms, 384 k-points, spin-polarised): from 1.8 min (3 steps) to 4.3 min (5 steps) on 16 vCPUs (AMD EPYC), summing to 20 min."]}}